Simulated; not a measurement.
{"formula": "Sn3As4", "space_group": "P-43m", "property": "Pockels effect", "method": {"name": "r²SCAN perturbation theory for χ⁽²⁾, the Raman tensors and the Born charges, and r²SCAN+rVV10 finite displacements for the vibrations at Γ, in a clamped cell at 0 K and at low optical frequency", "program": "The DFT code, with our own scripts for combining those by Veithen, Gonze and Ghosez's formula", "known_error": "In our tests on three crystals whose gaps in r²SCAN are under 1.5 eV, CdSe's r was 0.9 times the measured one, GaAs's 1.4 times, and CuCl's had the wrong sign."}, "notes": ["r is in Voigt's notation, with x, y and z along a, b and c. Symmetry gives the entries that aren't listed, and all change sign in the inverted crystal.", "Each largest value is over all polarisations of the light and directions of the field. The field's sense, which isn't given, is the one that makes r positive, and its parts' signs follow that.", "A field E changes the refractive index n by −n³rE/2.", "A direction in square brackets is a lattice vector's.", "The values leave out spin–orbit coupling."], "caution": "The crystal's structure or ground state is in some doubt; see the notes after the results.", "structure": {"cell": {"a": 5.777}, "sites": [["Sn", "3c", 0, 0.5, 0.5], ["As", "4e", 0.2141, 0.2141, 0.2141]], "relaxed_in": "r²SCAN+rVV10", "starting_structure": "a calculated one from the Materials Project"}, "values": {"largest_r_pm_per_V": 5.06, "largest_n3r_pm_per_V": 298, "largest_n3r_over_the_permittivity_along_the_field_pm_per_V": 17.3, "of_the_largest_r": {"light_polarised": "along [111]", "field": "along [111]", "electrons_part_pm_per_V": 5.65, "ions_part_pm_per_V": -0.59, "clamped_permittivity_along_the_field": 17.2, "vibrations_that_give_most": [{"frequency_cm-1": 183, "part_pm_per_V": -0.89, "kinetic_energy": "54% on As and 46% on Sn"}, {"frequency_cm-1": 91, "part_pm_per_V": 0.89, "kinetic_energy": "54% on As and 46% on Sn"}, {"frequency_cm-1": 227, "part_pm_per_V": -0.59, "kinetic_energy": "53% on Sn and 47% on As"}]}, "r_pm_per_V": {"r41": -4.38}, "electrons_parts_pm_per_V": {"r41": -4.89}, "ions_parts_pm_per_V": {"r41": 0.51}, "refractive_index": 3.892}, "ground_state": {"method": "r²SCAN+rVV10", "program": "dft", "energy_above_hull_meV_per_atom": 14, "magnetic_order": "none"}, "notes_on_the_results": {"notes": ["The electrons' response keeps r²SCAN's own gap, which is about 0.9 eV on its k-mesh, though a mesh can miss the band edges. The cell is clamped, as above its acoustic resonances, so the part that a piezoelectric strain adds is left out.", "The product n³r is largest for about the same light and field as r.", "The ratio of n³r to the clamped permittivity along the field is largest for about the same light and field as r.", "The remaining notes are on the crystal's structure and ground state.", "At its size, the gap in r²SCAN+rVV10 is typically 20 to 40% too narrow, by our tests, and can be under half the real one."]}, "run_times": {"this_property": ["r²SCAN DFPT Raman tensors and χ⁽²⁾ with their ground state (7 atoms, 4×4×4 k-mesh, 9×9×9 k-mesh for the density and further k-points of its own for the field's response): 2.8 min on 16 vCPUs (Intel Xeon).", "r²SCAN+rVV10 finite-difference Γ-point phonons with their ground state (7 atoms, 108 k-points): 14 s on 16 vCPUs (AMD EPYC).", "r²SCAN DFPT permittivity and Born charges with their ground state (7 atoms, 108 k-points, 500-point k-mesh for the density and further k-points of its own for the field's response): 80 s on 4 vCPUs (AMD EPYC).", "Together these used 54 vCPU-minutes."]}}